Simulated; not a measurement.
{"formula": "C28H22Cl2N4O8Re2", "space_group": "P-1", "property": "refractive index and optical absorption", "method": {"name": "r²SCAN+rVV10 by independent particles, moved to HSE06's gap, without excitons, local fields, phonons or spin–orbit coupling", "program": "dft", "known_error": "In our tests on three crystals of molecules or rare-gas atoms the refractive index was 6 to 9% too high, partly because their relaxed cells are denser than the measured ones."}, "notes": ["If p, d or f levels of Re form a band edge, spin–orbit coupling mixes them, which can brighten a weak or forbidden transition, though not one that parity forbids, and can shrink the spread between polarisations.", "The onsets rest on HSE06's gap, which is too narrow in such crystals, and leave out excitons, which lower a real edge and so take back much of that error, or reverse it. In our two tests, that gap lay 0.3 and 0.4 eV above the measured edge of absorption.", "Coordinates of k are in the reciprocal axes of the conventional cell.", "The remaining notes are on the crystal's structure and ground state.", "In a crystal of molecules, the gap in r²SCAN+rVV10 was typically 35 to 45% narrower than by G₀W₀ in our tests."], "caution": "Some of these results are doubtful; see the notes after them.", "structure": {"cell": {"a": 7.852, "b": 8.017, "c": 12.156, "alpha": 76.85, "beta": 78.39, "gamma": 89.33}, "sites": [["N", "2i", 0.0392, 0.0069, 0.2395], ["N", "2i", 0.205, 0.1201, 0.5771], ["H", "2i", 0.119, 0.374, 0.1073], ["H", "2i", 0.1584, 0.0975, 0.0638], ["H", "2i", 0.1592, 0.7303, 0.5237], ["H", "2i", 0.304, 0.0404, 0.1589], ["H", "2i", 0.294, 0.333, 0.182], ["H", "2i", 0.301, 0.6302, 0.8724], ["H", "2i", 0.3617, 0.3236, 0.4736], ["H", "2i", 0.3799, 0.8666, 0.3447], ["H", "2i", 0.3848, 0.7872, 0.0067], ["H", "2i", 0.4172, 0.3406, 0.8654], ["H", "2i", 0.4798, 0.1683, 0.3211], ["Re", "2i", 0.1056, 0.2331, 0.7254], ["C", "2i", 0.0193, 0.8934, 0.6931], ["C", "2i", 0.023, 0.2952, 0.8687], ["C", "2i", 0.0632, 0.632, 0.3417], ["C", "2i", 0.1503, 0.956, 0.5894], ["C", "2i", 0.1723, 0.2826, 0.1711], ["C", "2i", 0.1804, 0.1008, 0.149], ["C", "2i", 0.2081, 0.8607, 0.5085], ["C", "2i", 0.2655, 0.4253, 0.6785], ["C", "2i", 0.3203, 0.1926, 0.4816], ["C", "2i", 0.3285, 0.9369, 0.4098], ["C", "2i", 0.3845, 0.1053, 0.3963], ["C", "2i", 0.3885, 0.5728, 0.9279], ["C", "2i", 0.435, 0.6612, 0.0042], ["C", "2i", 0.4534, 0.4115, 0.9237], ["O", "2i", 0.0215, 0.671, 0.0427], ["O", "2i", 0.0478, 0.2639, 0.2821], ["O", "2i", 0.1679, 0.5495, 0.3817], ["O", "2i", 0.3657, 0.5399, 0.6484], ["Cl", "2i", 0.3171, 0.0431, 0.8173]], "relaxed_in": "r²SCAN+rVV10", "starting_structure": "a measured one from the Crystallography Open Database"}, "values": {"refractive_index_at_long_wavelengths": 1.88, "electronic_permittivity": 3.55, "refractive_index_at_589_nm": 1.97, "refractive_index_at_589_nm_by_polarisation": {"at 32° from a": 1.85, "at 44° from b": 1.95, "at 35° from c": 2.1}, "birefringence_at_long_wavelengths": 0.175, "birefringence_at_589_nm": 0.247, "abbe_number": 11, "onset_of_direct_absorption_at_1_per_μm_eV": 3.08, "onset_above_band_gap_eV": 0.03, "onset_of_direct_absorption_at_10_per_μm_eV": 3.17, "direct_absorption_at_589_nm_per_μm": 0, "efficiency_of_an_ideal_solar_cell_0.5_μm_thick_by_direct_absorption_percent": 2.8}, "ground_state": {"method": "r²SCAN+rVV10", "program": "dft", "energy_above_hull_meV_per_atom": 229, "magnetic_order": "none"}, "notes_on_the_results": {"notes": ["Every transition is moved up by 0.77 eV, which makes the least direct gap 3.07 eV, as in HSE06. That is also its band gap, to within 0.02 eV.", "The transition across r²SCAN+rVV10's least direct gap, at a point near k = (0.37, 0.13, −0.05), is weak: its Kane energy 2|p|²/m is 0.01 eV, as a mean over polarisations. The first transition at that point whose mean Kane energy is 1 eV or more lies 1.80 eV higher. But absorption is strong just above that gap, so the transition across the least direct gap doesn't describe the edge.", "Some polarisation reaches 1 per μm at 3.07 eV, and at 3.24 eV all of them do, a spread of 0.16 eV. The first polarisation lies at 10° from b and the last at 45° from a, 72° apart.", "Up to 10 eV, the mean ε₂, smoothed by 0.1 eV, has 6 peaks, of which the lowest in energy and the most prominent are 2.4 at 3.3 eV, 4.2 at 5.0 eV, 4.5 at 5.4 eV and 5.7 at 6.1 eV.", "Sunlight (AM1.5G) offers 1.6 mA/cm² above the band gap of 3.06 eV, of which a film 500 nm thick on a mirror, with no reflection at its front, absorbs 1.1. With only the radiative loss of a perfect absorber with that gap, a film's efficiency would be 2.8%.", "Spin–orbit coupling, which is left out, narrows the least direct gap by 0.09 eV, and may move the onsets by as much."]}, "run_times": {"this_property": ["HSE06 single point with band energies (66 atoms, 12 k-points, bands at 7 k-points): 47 s on 32 vCPUs (Intel Xeon).", "r²SCAN+rVV10 single point with independent-particle optics (66 atoms, 24 k-points, 302 bands, k·p interpolation between the k-points): 1.8 min on 16 vCPUs (Intel Xeon).", "r²SCAN+rVV10 single point with independent-particle optics (66 atoms, 24 k-points, 1 k-point for the optics, 98 empty bands): 61 s on 16 vCPUs (Intel Xeon).", "Together these used 70 vCPU-minutes."]}}